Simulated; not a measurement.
{"material": "P6₃mc BeO(11-20) on Im-3m Fe(100)", "what": "A dielectric film's permittivity, and the inverse capacitance of its ideal interface, calculated in r²SCAN+rVV10", "check_against_measurements": "The interface capacitance from this method failed its check against measurements, so it is only an ideal, abrupt interface's and shouldn't be taken for a real device's. On six measured capacitors it did worse than guessing, being about 60 m²/F too low for two of amorphous Al₂O₃, for which sapphire stood in, and from 7 too low to 9 too high for the others. The permittivities were far better than guessing, but also missed the bars that were set beforehand: the static one through a few crystals with soft modes, and the electronic one narrowly.", "cell": {"method": "Both lattices are from r²SCAN+rVV10 in VASP, and the electrode is strained to fit the film. This is the pair's smallest fit, whose faces needn't be those that would grow. The learned potential PET-MAD, with D3's dispersion, relaxed 32 placings and chose the endings and how the two lie. The potential has no spin, so it held the electrode rigid, with stand-ins for any Fe or Co. r²SCAN+rVV10 in our DFT code then relaxed the stack to 0.01 eV/Å, within any symmetry that it nearly had, and with the electrode's last 3 Å held where that potential left it. In DFT the electrode started as a ferromagnet. It wasn't searched for unstable modes, and nothing tests whether the two would react.", "film": {"bulk_lattice_lengths_A": [2.689, 2.689, 4.366], "atoms": 128, "thickness_between_outer_atoms_A": 20.1, "plane_at_the_interface_before_relaxing": "4 Be and 4 O"}, "electrode": {"bulk_lattice_lengths_A": [2.855, 2.855, 2.855], "atoms": 35, "thickness_between_outer_atoms_A": 8.8, "plane_at_the_interface_before_relaxing": "5 Fe", "strain_in_the_plane": "+3.2% and −3.3%"}, "shortest_distance_across": "2.11 Å, from the electrode's Fe to the film's O"}, "definitions": "The permittivity is along the film's normal. For a film of thickness t, 1/C per area is t/(ε ε₀) plus this one interface's inverse capacitance, and a capacitor's other interface adds its own. t counts from where the film would begin if all its atoms had the density of its middle, and each Å by which that plane is moved into the film adds 11.29/ε m²/F. A negative value only means that the film acts thinner than t. The added oxide thickness is the same quantity in Å of SiO₂. The electrode's imperfect screening is included. A small part of that, the Fermi level's rise within its bands, was worked out from its levels outside the program. Here t counts from 1.14 Å above the electrode's highest atom. Our DFT code's own output counts t from the input's dielectric_boundary, midway between the two sides, and lacks that small part, so it prints another value.", "with_relaxed_ions": {"method": "r²SCAN+rVV10, on 4×4 k-points with 0.15 eV of Gaussian smearing. A charged sheet over the film draws in 3×10¹² electrons per cm², and the values come from a straight line through the potential's change in the film. The ions relax in its field, at 0 K, with the film free along its normal and in shear but clamped in its plane. Constant forces cancel those that the first relaxation left.", "program": "Our DFT code (PAW, 500 eV)", "known_error": "The permittivity was a median of 4% from measurements at room temperature, on 39 crystals, but four of the five measured above 30 came out 18 to 110% too high. The inverse capacitance failed its check, and in trials on about 40 stacks a thicker film, a tighter relaxation or an electrode's finer k-mesh moved it by up to 0.8 m²/F, but for one that then fell into another structure.", "moment_of_the_cell_bohr_magnetons": 96.4, "errors_from_the_lines_bend_and_any_leak_alone": {"permittivity": 0.008, "inverse_capacitance_m2_per_F": 0.02}, "static_permittivity": 6.7, "inverse_interface_capacitance_m2_per_F": -0.8, "added_oxide_thickness_A": -0.3}, "with_frozen_ions": {"method": "r²SCAN+rVV10, on 4×4 k-points with 0.15 eV of Gaussian smearing. A charged sheet over the film draws in 3×10¹² electrons per cm², and the values come from a straight line through the potential's change in the film. The ions are frozen.", "program": "Our DFT code (PAW, 500 eV)", "known_error": "The permittivity was 5% too high on average, against 36 measured crystals. This inverse capacitance wasn't compared with measurements. A k-mesh twice as fine moved it by up to 0.3 m²/F on ten electrodes. VASP repeated it within 0.5 on five of the six stacks that had a value in both codes.", "moment_of_the_cell_bohr_magnetons": 96.4, "errors_from_the_lines_bend_and_any_leak_alone": {"permittivity": 0.002, "inverse_capacitance_m2_per_F": 0.03}, "electronic_permittivity": 2.95, "inverse_interface_capacitance_m2_per_F": -0.1, "added_oxide_thickness_A": 0.0}, "bulk_crystal": {"method": "The dielectric response of the film's bulk crystal in r²SCAN+rVV10, along the film's normal, at 0 K and in a fixed cell", "program": "our DFT code", "known_error": "Against measurements, the electronic value was 5% too high on average (41 crystals). The static one was a median of 5% off (43), but up to 60% too high where a mode is soft, and over three times too high in rutile.", "pressure_at_this_lattice_GPa": -0.4, "static_permittivity": 6.71, "electronic_permittivity": 2.95}, "structure": {"about": "As relaxed above. The first 128 atoms are the film's.", "cell_in_the_plane_A": [[4.366, 4.657], [-4.366, 4.657]], "symbols": "Be Be O O Be Be O O Be Be O O Be Be O O Be Be O O Be Be O O Be Be O O Be Be O O Be Be O O Be Be O O Be Be O O Be Be O O Be Be O O Be Be O O Be Be O O Be Be O O Be Be O O Be Be O O Be Be O O Be Be O O Be Be O O Be Be O O Be Be O O Be Be O O Be Be O O Be Be O O Be Be O O Be Be O O Be Be O O Be Be O O Be Be O O Be Be O O Fe Fe Fe Fe Fe Fe Fe Fe Fe Fe Fe Fe Fe Fe Fe Fe Fe Fe Fe Fe Fe Fe Fe Fe Fe Fe Fe Fe Fe Fe Fe Fe Fe Fe Fe", "positions_A": "0.42 5.12 36.54; 2.61 3.90 36.54; -1.08 5.26 36.71; 1.10 3.76 36.71; 0.54 7.60 35.45; -1.64 6.08 35.45; 3.25 2.96 35.42; 1.07 1.40 35.42; 0.53 5.28 34.04; 2.72 3.74 34.04; -1.12 5.29 34.05; 1.07 3.73 34.05; 0.54 7.62 32.72; -1.65 6.06 32.72; 3.25 2.96 32.71; 1.07 1.41 32.71; 0.54 5.29 31.37; 2.72 3.73 31.37; -1.11 5.29 31.37; 1.07 3.73 31.37; 0.54 7.61 30.02; -1.65 6.06 30.02; 3.25 2.96 30.02; 1.07 1.41 30.02; 0.54 5.29 28.68; 2.72 3.73 28.68; -1.11 5.29 28.68; 1.07 3.73 28.68; 0.54 7.61 27.34; -1.65 6.06 27.34; 3.25 2.96 27.34; 1.07 1.40 27.34; 0.54 5.28 25.99; 2.72 3.73 25.99; -1.11 5.28 25.99; 1.07 3.73 25.99; 0.54 7.61 24.65; -1.65 6.06 24.65; 3.25 2.96 24.65; 1.07 1.40 24.65; 0.54 5.28 23.31; 2.72 3.73 23.31; -1.11 5.28 23.31; 1.07 3.73 23.31; 0.54 7.61 21.97; -1.64 6.06 21.96; 3.26 2.95 21.96; 1.07 1.40 21.97; 0.54 5.28 20.61; 2.72 3.73 20.61; -1.11 5.28 20.62; 1.07 3.73 20.62; 0.53 7.60 19.29; -1.64 6.06 19.28; 3.26 2.96 19.27; 1.08 1.40 19.28; 0.55 5.27 17.88; 2.73 3.71 17.87; -1.11 5.28 17.92; 1.09 3.73 17.90; 0.53 7.52 16.71; -1.75 6.08 16.65; 3.33 2.84 16.62; 1.03 1.41 16.63; 0.42 0.46 36.54; -1.76 3.90 36.54; 3.29 5.26 36.71; 1.10 8.42 36.71; 0.54 2.94 35.45; 2.72 6.08 35.45; -1.11 2.96 35.42; 1.07 6.06 35.42; 0.53 0.63 34.04; -1.65 3.74 34.04; 3.25 5.29 34.05; 1.07 8.39 34.05; 0.54 2.96 32.72; 2.72 6.06 32.72; -1.11 2.96 32.71; 1.07 6.06 32.71; 0.54 0.63 31.37; -1.65 3.73 31.37; 3.25 5.29 31.37; 1.07 8.39 31.37; 0.54 2.96 30.02; 2.72 6.06 30.02; -1.11 2.96 30.02; 1.07 6.06 30.02; 0.54 0.63 28.68; -1.65 3.73 28.68; 3.25 5.29 28.68; 1.07 8.39 28.68; 0.54 2.96 27.34; 2.72 6.06 27.34; -1.11 2.96 27.34; 1.07 6.06 27.34; 0.54 0.63 25.99; -1.65 3.73 25.99; 3.25 5.28 25.99; 1.07 8.39 25.99; 0.54 2.96 24.65; 2.72 6.06 24.65; -1.11 2.96 24.65; 1.07 6.06 24.65; 0.54 0.63 23.31; -1.64 3.73 23.31; 3.26 5.28 23.31; 1.07 8.39 23.31; 0.54 2.95 21.96; 2.72 6.06 21.97; -1.11 2.95 21.97; 1.07 6.06 21.96; 0.54 0.63 20.62; -1.64 3.73 20.63; 3.26 5.28 20.63; 1.07 8.39 20.62; 0.54 2.95 19.27; 2.72 6.05 19.29; -1.11 2.95 19.29; 1.07 6.05 19.27; 0.53 0.62 17.94; -1.65 3.76 17.96; 3.27 5.26 17.94; 1.07 8.40 17.93; 0.46 2.92 16.65; 2.74 6.17 16.74; -1.10 2.99 16.68; 1.18 6.09 16.63; -4.04 5.00 6.00; 1.19 7.79 7.43; -4.04 5.00 8.86; 1.19 7.79 10.29; -4.03 5.01 11.72; 1.21 7.86 13.28; -4.07 5.24 14.75; -1.42 4.06 6.00; -0.55 2.20 7.43; -1.42 4.06 8.86; -0.55 2.20 10.29; -1.45 4.03 11.72; -0.61 2.18 13.18; -1.16 3.91 14.78; -0.55 6.86 6.00; 0.32 5.00 7.43; -0.55 6.86 8.86; 0.32 4.99 10.29; -0.55 6.88 11.74; 0.26 4.99 13.10; -0.63 6.87 14.56; 2.07 5.93 6.00; 2.94 4.06 7.43; 2.07 5.93 8.86; 2.94 4.07 10.30; 2.04 5.95 11.73; 3.03 4.14 13.14; 1.87 5.74 14.60; 1.19 3.13 6.00; -2.30 5.93 7.43; 1.19 3.13 8.86; -2.29 5.93 10.29; 1.21 3.12 11.73; -2.27 5.83 13.19; 1.27 3.18 14.35"}, "run_times": ["structure search with the learned potential PET-MAD and D3 (163 atoms): 413 s on 16 vCPUs (AMD EPYC).", "r²SCAN+rVV10 relaxation of the stack in our DFT code (163 atoms): 782 s on 32 vCPUs (AMD EPYC).", "r²SCAN+rVV10 gating of the stack with frozen ions in our DFT code (163 atoms): 751 s on 32 vCPUs (AMD EPYC).", "r²SCAN+rVV10 gating of the stack with relaxed ions in our DFT code (163 atoms): 1,833 s on 60 vCPUs (Intel Xeon).", "r²SCAN+rVV10 dielectric response of the bulk crystal in our DFT code (4 atoms): 13 s on 16 vCPUs (AMD EPYC)."]}